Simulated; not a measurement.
{"formula": "MnGa4", "space_group": "Im-3m", "property": "sound speeds, the Debye temperature, and rough estimates of the thermal conductivity", "method": {"name": "Christoffel's equation for sound, starting from the crystal as relaxed in r²SCAN", "program": "dft", "run_in": "r²SCAN", "by_quantity": ["Debye temperature, longitudinal speed of sound, transverse speed of sound: r²SCAN, from the elastic constants"], "in_general": "The elastic constants, from strained cells in the ground state's own method, give the speeds and the Debye temperature. Cahill's model gives the conductivity of a glass, and Slack's formula a rough one for the crystal, with no scattering calculated and the anharmonicity guessed from Poisson's ratio. In our test on 51 measured crystals, with r²SCAN's elastic constants, Slack's was typically off by a factor of 2.6, either way. The ground state's own program gives the stresses. Our own scripts fit the elastic constants to them, and apply the published formulas."}, "structure": {"cell": {"a": 5.569}, "sites": [["Mn", "2a", 0, 0, 0], ["Ga", "8c", 0.25, 0.25, 0.25]], "relaxed_in": "r²SCAN", "starting_structure": "a calculated one from the Materials Project"}, "values": {"longitudinal_sound_speed_of_a_polycrystal_in_km/s": 5.27, "shear_sound_speed_of_a_polycrystal_in_km/s": 3.23, "Debye_mean_of_the_sound_speeds_in_km/s": 3.56, "highest_sound_speed_in_any_direction_in_km/s": 5.37, "lowest_sound_speed_in_any_direction_in_km/s": 3.04, "acoustic_impedance_of_a_polycrystal_in_MRayl": 33.8, "Debye_temperature_from_the_elastic_constants_in_K": 410, "least_lattice_thermal_conductivity_at_300_K_by_Cahill's_model_in_W/(m_K)": 0.88, "lattice_thermal_conductivity_at_300_K_by_Slack's_formula_in_W/(m_K)": null}, "notes_on_the_results": {"notes": ["Sound, from the elastic constants by the DFT code's r²SCAN: in a polycrystal 5.27 km/s lengthwise and 3.23 in shear, from a bulk modulus of 88.8 GPa, a shear modulus of 66.9 GPa and a density of 6.42 g/cm³. Its acoustic impedance is 33.8 MRayl.", "The three waves' speeds in km/s are 5.12, 3.36 and 3.36 along a. Over all directions they range from 3.04 to 5.37.", "Debye temperature: 410 K, from a mean speed of 3.56 km/s, which is over the single crystal's directions and weights the slowest waves most.", "Cahill's model gives 0.88 W/(m K) at 300 K for the conductivity that its lattice would have as a glass, which is roughly the least that it could have.", "In r²SCAN it is a metal, whose electrons carry and scatter heat, so Slack's estimate is left out."]}, "run_times": {"this_calculation": ["r²SCAN relaxation in a fixed cell for the elastic constants, 2 runs (10 atoms, 12×12×12 k-mesh, spin-polarised, 1 step): 2.6 to 3.1 min each on 16 vCPUs.", "r²SCAN relaxation in a fixed cell for the elastic constants (10 atoms, 12×12×12 k-mesh, spin-polarised, 1 step): 71 s on 4 vCPUs (AMD EPYC 9R45).", "Together these used 95 vCPU-minutes."]}}